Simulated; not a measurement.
{"formula": "MoS2", "space_group": "P6_3/mmc", "property": "Raman spectrum", "method": {"name": "harmonic modes at Γ, from force constants by displacements in r²SCAN+rVV10, and Born charges and Raman tensors by perturbation theory in r²SCAN, with Placzek's formula for a powder's areas at 532 nm and 300 K, off resonance", "program": "The DFT code, with our own scripts for the modes, their symmetries and their areas", "known_error": "In our tests on 40 insulators, half of 110 measured Raman lines were met within 1.4%, and nine in ten within 7%; the line of largest area was the one that is measured strongest in 8 of 10 crystals (whose spectra we took from memory), and no efficiency was set against a measured one."}, "notes": ["Strongest means of largest area. Widths aren't calculated, and a narrow line may stand taller.", "Only a few kinds of bond are examined in naming a mode's motion, so it may also stretch others."], "caution": "Some of these results are doubtful; see the notes after them.", "values": {"lines_allowed_by_symmetry": 4, "strongest_line_cm-1": 385, "strongest_line_percent_of_area": 51, "strongest_line_efficiency_1e-9_per_cm_per_sr": 2000, "total_efficiency_1e-9_per_cm_per_sr": 4000, "lines": [{"frequency_cm-1": 25, "symmetry": "E2g", "area_percent_of_strongest": null, "kinetic_energy_and_motion": "Mo 60%, S 40%"}, {"frequency_cm-1": 286, "symmetry": "E1g", "area_percent_of_strongest": "<1", "kinetic_energy_and_motion": "S 100%"}, {"frequency_cm-1": 385, "symmetry": "E2g", "area_percent_of_strongest": 100, "kinetic_energy_and_motion": "S 60%, Mo 40%; stretches Mo–S"}, {"frequency_cm-1": 416, "symmetry": "A1g", "area_percent_of_strongest": 97, "kinetic_energy_and_motion": "S 100%"}], "optical_modes_by_where_symmetry_allows_them": {"Raman": "A1g + E1g + 2E2g", "infrared": "A2u + E1u", "neither Raman nor infrared": "2B1g + B2u + E2u"}, "mean_electronic_permittivity": 11.7}, "measured": ["Measured: electronic permittivity 6.2 (single crystal, along c, oscillator fit to polarized infrared reflectance).", "Measured: electronic permittivity 15.2 (2H, in the basal plane, 298 K, Lorentz oscillator reflectance fit)."], "structure": {"cell": {"a": 3.176, "c": 12.514}, "sites": [["Mo", "2b", 0, 0, 0.25], ["S", "4f", "1/3", "2/3", 0.1258]], "relaxed_in": "r²SCAN+rVV10", "starting_structure": "a calculated one from the Materials Project"}, "ground_state": {"method": "r²SCAN+rVV10", "program": "dft", "energy_above_hull_meV_per_atom": 5, "magnetic_order": "none"}, "notes_on_the_results": {"notes": ["Its lines under 50 cm⁻¹ aren't counted among the strongest, in the shares or in the efficiencies. They lie close to the laser's own line, and their areas go nearly as the inverse square of an unsure frequency. As calculated, and in percent of the strongest line above 50 cm⁻¹, the area is 16 at 25 cm⁻¹.", "The line at 416 cm⁻¹ is 97% as strong as the strongest, so a small error could make them change places.", "With a least direct gap of only 1.78 eV in r²SCAN+rVV10, the Raman strengths are rough, and in our test a gap of 1.2 eV gave ZnO the wrong strongest line. They grow fast as a gap narrows, so any error in the gap shows in them, and a laser of 2.33 eV that is near the real gap, or above it, gives other strengths, by resonance.", "A separate calculation of its harmonic spectrum, by frozen waves, found no imaginary mode at its own wavevectors.", "The remaining notes are on the crystal's structure and ground state.", "The crystal lies 5 meV per atom above another structure of this formula, a measured one (COD 1531960) in space group P6_3/mmc too but with its atoms arranged differently.", "At its size, the gap in r²SCAN+rVV10 is typically 20 to 40% too narrow, by our tests, and can be under half the real one."]}, "run_times": {"this_property": ["r²SCAN+rVV10 finite-difference Γ-point phonons with their ground state (6 atoms, 243 k-points): 82 s on 4 vCPUs (AMD EPYC 7R43).", "r²SCAN DFPT permittivity and Born charges with their ground state (6 atoms, 243 k-points, further k-points of its own for the field's response): 10 s on 4 vCPUs (AMD EPYC 9R45).", "r²SCAN DFPT Raman tensors and χ⁽²⁾ with their ground state (6 atoms, 98 k-points, 243-point k-mesh for the density and further k-points of its own for the field's response): 50 s on 16 vCPUs (AMD EPYC).", "Together these used 19 vCPU-minutes."]}}